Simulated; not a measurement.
{"subject": "A step of wet etching: the Si–N bond of Si(NH₂)₂F–NHSiH₃, attacked in water by H₃O⁺ (hydrolysis), with 3 further water molecules", "context": "The cluster is a free molecule that stands for one site of silicon nitride, with no lattice to hold it. The etchant is met in acid baths. Clusters and etchants are crossed systematically, so this needn't be a workable etch, and one step's rate isn't a film's etch rate.", "cluster_smiles": "N[Si:1](N)(F)[NH:2][SiH3]", "etchant_smiles": "[OH3+:3]", "numbered_atoms": "1 is the centre, 2 leaves it, and 3 or an atom like it attacks. Protons on N, O, S and halogens are free to move, so the names are of the starting forms.", "total_charge": 1, "method": {"search": "A learned potential (OrbMol-v2), with a correction for the solvent that we fitted to DFT, searched at random for the complexes, intermediates and saddles, with protons passing directly or by way of the other molecules. It kept only paths on which the named etchant breaks the named bond, though a water may bind the centre too, and which leave the cluster's other bonds whole. So an attack by another of the molecules, on another bond or on a capping group may be faster. Most of that search ran on a quicker network that we taught to copy the potential, which then refined the lowest. All structures are closed shells, so no path by way of radicals, or of the solid's own electrons and holes, was searched.", "structures_and_vibrations": "B3LYP-D4 in PySCF, in a C-PCM continuum of water with SMD's radii (but at least 2 Å for metals), then converged the lowest candidates, followed each saddle downhill to both its ends by relaxations in short steps, and gave the vibrations, by differences of its forces. Its basis is def2-SVP on H to F, and def2-TZVP on heavier atoms without the main groups' f functions, with diffuse functions on N, chalcogens and halogens. Every structure, vibration and energy here is from DFT or beyond. ", "energies": "Final energies are single points by PySCF, in the def2-TZVPD basis with density fitting, in SMD's continuum of water at 25 °C, with SMD18's radii for Br and I and at least 2 Å for each metal. Elements past Kr have def2's scalar-relativistic core potentials, and there is no other relativity, no spin–orbit coupling and no counterpoise correction. The second continuum is C-PCM, with 1.2 times the van der Waals radii (1.32 Å for H, and at least 2.4 Å for metals) and no surface tensions. The values in a vacuum are on the same structures. There most ions with two or more negative charges don't bind their last electrons, which only the basis holds in. CCSD(T) is a composite estimate of its basis limit in a vacuum, with ωB97M-V's solvation energy added: Hartree–Fock in quadruple zeta, MP2's correlation extrapolated from triple and quadruple zeta (both by PySCF), and Psi4's DLPNO-CCSD(T) less its local MP2 in triple zeta, with its normal cut-offs, but for a tight one on pairs and looser ones on triples. The bases are jun-cc-pV(n+d)Z for H, B to F and Al to Cl, cc-pwCVnZ for the d block, and aug-cc-pwCVnZ less its highest diffuse shell for the heavier p block, with core potentials from Cu on. The d block's outer cores and the heavier p block's d shells are correlated, and other cores are frozen. On 14 small reactions of ours, the local approximation was 0.014 eV (0.6% of their mean size) from canonical CCSD(T) on average, and at most 0.04 eV (3%), and bound every complex a little too weakly.", "charges_and_bond_orders": "Charges, Wiberg's bond orders (both in intrinsic atomic orbitals) and frontier levels are ωB97M-V's in SMD. Atoms are numbered by their lines in that point's own structure, and angles are in degrees.", "free_energies": "A free energy adds to each method's energy the zero-point and thermal terms of a rigid rotor and harmonic oscillator, with Grimme's free-rotor entropy for soft modes, at 1 mol/L. Each state is the lowest arrangement that was found for it, with no symmetry number or entropy of conformers, so values are for one bond. Changes of conformer and of hydrogen bonds, the moves of protons away from an intermediate's centre or within the reactants' and products' complexes, and a metal's uptake of water are all taken to be fast.", "barriers_and_rates": "The barrier is the largest rise in free energy along the path, from the separate reactants, their complex, or any intermediate that is reached before that rise's top. B3LYP-D4, with estimated thermal terms, judges which minima off the path are so reached. But where such a minimum seemed deep enough to raise the barrier, and its way in lay within about 30 kJ/mol of that top, ωB97M-V at 25 °C settles it for all methods. Every method's barrier is along the path that is lowest by ωB97M-V, which needn't be its own lowest. Rates are Eyring's, with no tunnelling or recrossing. The continuum is that of pure water at 25 °C at every temperature, which is a rough stand-in for a hot or concentrated bath, and its own entropy is counted in the energy. Bringing molecules together costs a gas's entropy here, so a barrier from the separate reactants probably grows too fast with temperature, by roughly 15 kJ/mol in 100 K, and these rates give no reliable activation energy."}, "known_errors": "These calculations missed their check against measurements, in every method. On 31 measured rates of molecules in water, ωB97M-V's barriers are 13 kJ/mol (17%) off on average, which is over a hundredfold in rate. It orders 49 of 53 clearly different pairs of molecules' rates rightly, but its differences are about as far off as the measured ones are large. Against 19 etch rates of Si, Ge and their compounds, each taken as one site's barrier, it's 27 kJ/mol (30%) off, and orders only 16 of 21 clear pairs rightly, so it doesn't predict selectivities. Its 22 activation energies are 30 kJ/mol (51%) too low on average. No molecule tested an oxidation, fluoride's attack on Si, or any bond of Si or Ge but Si–O, and nothing tested HfO₂, ZrO₂, a low-k film or any III–V compound but AlN. For Si–N bonds, ωB97M-V's barriers are 38 kJ/mol (40%) too low on average against six etch rates of silicon nitride, and they wrongly make it faster than silica in dilute HF. Water's own path also runs in such a bath, so a barrier above water's doesn't mean that this etchant slows the step. In our own tests, three new searches in place of the one, with an earlier and less thorough way of following them up, moved 102 barriers by 4 kJ/mol (6%) on average, 13 of them by over 10, and by at most 26. Converging and vibrating the structures again in a triple-zeta basis on every atom moved 21 smaller cases' barriers by 1.2 kJ/mol (1.4%) on average, and by at most 4. The forces leave out the grid's response. Adding it, on a finer grid, moved 34 structures' free energies by 0.3 kJ/mol on average (0.4% of a typical barrier), and by at most 3.", "separate_reactants": {"about": "The zero of every level is the cluster alone at 1 mol/L, and the etchant together with its waters at 1 mol/L, each in the continuum.", "cluster": {"centre": "Si2", "centre's_charge": 1.85, "centre's_neighbours": [{"atoms": "Si2–N5", "group": "NH(Si), which leaves", "length_ang": 1.715, "bond_order": 0.76, "charge": -1.21, "hydrogen_bonds_accepted": 0}, {"atoms": "Si2–N1", "group": "NH₂", "length_ang": 1.704, "bond_order": 0.82, "charge": -1.06, "hydrogen_bonds_accepted": 0, "angle_from_the_leaving_atom": 121}, {"atoms": "Si2–N3", "group": "NH₂", "length_ang": 1.691, "bond_order": 0.86, "charge": -1.05, "hydrogen_bonds_accepted": 0, "angle_from_the_leaving_atom": 106}, {"atoms": "Si2–F4", "group": "F", "length_ang": 1.635, "bond_order": 0.59, "charge": -0.6, "hydrogen_bonds_accepted": 0, "angle_from_the_leaving_atom": 104}], "highest_filled_eV": -9.524, "lowest_empty_eV": 0.815}, "etchant_with_its_waters": {"molecules": "H₃O⁺ + 3 H₂O", "highest_filled_eV": -12.24, "imaginary_modes_counted_as_real_per_cm": ["30i"]}}, "mechanism": "associative: the centre takes a new group, and the bond breaks afterwards", "lowest_path_found": [{"point": "the reactants' complex", "molecules": "Si₂H₉N₃F⁺ + 4 H₂O", "free_energy_at_25_C_kJ_per_mol": {"ωB97M-V": -2.4, "PBE0-D3(BJ)": -7.6, "r²SCAN-D4": -3.7, "LC-ωPBE-D3(BJ)": -2.8, "CCSD(T)": -4.0, "ωB97M-V in C-PCM": -9.7}, "energy_without_thermal_terms_by_ωB97M-V_kJ_per_mol": -65.7, "centre": "Si2", "centre's_charge": 1.89, "centre's_neighbours": [{"atoms": "Si2–N5", "group": "NH(Si), which leaves", "length_ang": 1.676, "bond_order": 0.87, "charge": -1.21, "hydrogen_bonds_accepted": 0}, {"atoms": "Si2–N1", "group": "NH₂", "length_ang": 1.674, "bond_order": 0.9, "charge": -1.05, "hydrogen_bonds_accepted": 0, "angle_from_the_leaving_atom": 113}, {"atoms": "Si2–N3", "group": "NH₃", "length_ang": 1.816, "bond_order": 0.57, "charge": -0.82, "hydrogen_bonds_accepted": 0, "angle_from_the_leaving_atom": 106}, {"atoms": "Si2–F4", "group": "F", "length_ang": 1.613, "bond_order": 0.63, "charge": -0.58, "hydrogen_bonds_accepted": 0, "angle_from_the_leaving_atom": 116}]}, {"point": "saddle 1", "what": "Between the two ends of its descents, Si2–O9 forms.", "unstable_mode_per_cm": "66i", "that_mode_mostly_changes": ["Si2–O9"], "free_energy_at_25_C_kJ_per_mol": {"ωB97M-V": 12.1, "PBE0-D3(BJ)": 9.5, "r²SCAN-D4": 9.9, "LC-ωPBE-D3(BJ)": 14.4, "CCSD(T)": 12.0, "ωB97M-V in C-PCM": 5.2}, "energy_without_thermal_terms_by_ωB97M-V_kJ_per_mol": -59.3, "centre": "Si2", "centre's_charge": 1.9, "centre's_neighbours": [{"atoms": "Si2–N5", "group": "NH(Si), which leaves", "length_ang": 1.684, "bond_order": 0.85, "charge": -1.2, "hydrogen_bonds_accepted": 0}, {"atoms": "Si2–N1", "group": "NH₃", "length_ang": 1.819, "bond_order": 0.56, "charge": -0.81, "hydrogen_bonds_accepted": 0, "angle_from_the_leaving_atom": 111}, {"atoms": "Si2–N3", "group": "NH₂", "length_ang": 1.7, "bond_order": 0.84, "charge": -1.02, "hydrogen_bonds_accepted": 1, "angle_from_the_leaving_atom": 121}, {"atoms": "Si2–F4", "group": "F", "length_ang": 1.612, "bond_order": 0.63, "charge": -0.58, "hydrogen_bonds_accepted": 0, "angle_from_the_leaving_atom": 108}, {"atoms": "Si2–O9", "group": "OH₂", "length_ang": 2.846, "bond_order": 0.06, "charge": -0.8, "hydrogen_bonds_accepted": 0, "angle_from_the_leaving_atom": 80}]}, {"point": "intermediate 1", "what": "an adduct", "molecules": "Si₂H₁₁N₃OF⁺ + 3 H₂O", "free_energy_at_25_C_kJ_per_mol": {"ωB97M-V": -10.6, "PBE0-D3(BJ)": -12.2, "r²SCAN-D4": -16.1, "LC-ωPBE-D3(BJ)": -13.1, "CCSD(T)": -9.5, "ωB97M-V in C-PCM": -9.3}, "energy_without_thermal_terms_by_ωB97M-V_kJ_per_mol": -90.3, "centre": "Si2", "centre's_charge": 1.82, "centre's_neighbours": [{"atoms": "Si2–N5", "group": "NH(Si), which leaves", "length_ang": 1.712, "bond_order": 0.82, "charge": -1.17, "hydrogen_bonds_accepted": 0}, {"atoms": "Si2–N1", "group": "NH₃", "length_ang": 1.888, "bond_order": 0.5, "charge": -0.77, "hydrogen_bonds_accepted": 0, "angle_from_the_leaving_atom": 115}, {"atoms": "Si2–N3", "group": "NH₂", "length_ang": 1.721, "bond_order": 0.81, "charge": -1.01, "hydrogen_bonds_accepted": 1, "angle_from_the_leaving_atom": 132}, {"atoms": "Si2–F4", "group": "F", "length_ang": 1.7, "bond_order": 0.49, "charge": -0.63, "hydrogen_bonds_accepted": 0, "angle_from_the_leaving_atom": 92}, {"atoms": "Si2–O9", "group": "OH₂", "length_ang": 1.87, "bond_order": 0.43, "charge": -0.73, "hydrogen_bonds_accepted": 0, "angle_from_the_leaving_atom": 90}], "imaginary_modes_counted_as_real_per_cm": ["50i", "34i"]}, {"point": "saddle 2", "what": "Between the two ends of its descents, H19 moves from O7 to O8.", "unstable_mode_per_cm": "478i", "that_mode_mostly_changes": ["O7–H19", "O8–H19"], "free_energy_at_25_C_kJ_per_mol": {"ωB97M-V": -9.0, "PBE0-D3(BJ)": -13.7, "r²SCAN-D4": -21.1, "LC-ωPBE-D3(BJ)": -13.5, "CCSD(T)": -5.4, "ωB97M-V in C-PCM": -5.9}, "energy_without_thermal_terms_by_ωB97M-V_kJ_per_mol": -82.0, "centre": "Si2", "centre's_charge": 1.81, "centre's_neighbours": [{"atoms": "Si2–N5", "group": "NH(Si), which leaves", "length_ang": 1.752, "bond_order": 0.72, "charge": -1.17, "hydrogen_bonds_accepted": 1}, {"atoms": "Si2–N1", "group": "NH₂", "length_ang": 1.706, "bond_order": 0.85, "charge": -1.04, "hydrogen_bonds_accepted": 0, "angle_from_the_leaving_atom": 126}, {"atoms": "Si2–N3", "group": "NH₃", "length_ang": 1.988, "bond_order": 0.43, "charge": -0.77, "hydrogen_bonds_accepted": 0, "angle_from_the_leaving_atom": 90}, {"atoms": "Si2–F4", "group": "F", "length_ang": 1.704, "bond_order": 0.49, "charge": -0.63, "hydrogen_bonds_accepted": 0, "angle_from_the_leaving_atom": 92}, {"atoms": "Si2–O7", "group": "OH", "length_ang": 1.722, "bond_order": 0.59, "charge": -0.8, "hydrogen_bonds_accepted": 1, "angle_from_the_leaving_atom": 115}], "other_changing_bonds": [{"atoms": "O7–H19", "length_ang": 1.236, "bond_order": 0.39}, {"atoms": "O8–H19", "length_ang": 1.18, "bond_order": 0.45}], "other_imaginary_modes_counted_as_real_per_cm": ["30i"]}, {"point": "intermediate 2", "what": "an adduct", "molecules": "Si₂H₁₀N₃OF + H₃O⁺ + 2 H₂O", "free_energy_at_25_C_kJ_per_mol": {"ωB97M-V": -14.9, "PBE0-D3(BJ)": -22.9, "r²SCAN-D4": -30.0, "LC-ωPBE-D3(BJ)": -20.0, "CCSD(T)": -10.7, "ωB97M-V in C-PCM": -10.7}, "energy_without_thermal_terms_by_ωB97M-V_kJ_per_mol": -98.1, "centre": "Si2", "centre's_charge": 1.82, "centre's_neighbours": [{"atoms": "Si2–N5", "group": "NH(Si), which leaves", "length_ang": 1.728, "bond_order": 0.77, "charge": -1.19, "hydrogen_bonds_accepted": 0}, {"atoms": "Si2–N1", "group": "NH₃", "length_ang": 1.99, "bond_order": 0.42, "charge": -0.77, "hydrogen_bonds_accepted": 0, "angle_from_the_leaving_atom": 91}, {"atoms": "Si2–N3", "group": "NH₂", "length_ang": 1.755, "bond_order": 0.72, "charge": -1.0, "hydrogen_bonds_accepted": 1, "angle_from_the_leaving_atom": 124}, {"atoms": "Si2–F4", "group": "F", "length_ang": 1.715, "bond_order": 0.49, "charge": -0.64, "hydrogen_bonds_accepted": 0, "angle_from_the_leaving_atom": 92}, {"atoms": "Si2–O10", "group": "OH", "length_ang": 1.691, "bond_order": 0.67, "charge": -0.87, "hydrogen_bonds_accepted": 1, "angle_from_the_leaving_atom": 119}]}, {"point": "saddle 3", "what": "Between the two ends of its descents, H25 moves from O8 to O9 and H27 moves from O9 to N3.", "unstable_mode_per_cm": "630i", "that_mode_mostly_changes": ["O8–H25", "O9–H25"], "free_energy_at_25_C_kJ_per_mol": {"ωB97M-V": -17.2, "PBE0-D3(BJ)": -25.9, "r²SCAN-D4": -33.1, "LC-ωPBE-D3(BJ)": -21.7, "CCSD(T)": -12.9, "ωB97M-V in C-PCM": -16.2}, "energy_without_thermal_terms_by_ωB97M-V_kJ_per_mol": -97.5, "note": "By ωB97M-V, with the thermal terms, it lies under a neighbouring minimum, and so is no barrier from that side.", "centre": "Si2", "centre's_charge": 1.82, "centre's_neighbours": [{"atoms": "Si2–N5", "group": "NH(Si), which leaves", "length_ang": 1.726, "bond_order": 0.78, "charge": -1.18, "hydrogen_bonds_accepted": 0}, {"atoms": "Si2–N1", "group": "NH₃", "length_ang": 1.981, "bond_order": 0.43, "charge": -0.77, "hydrogen_bonds_accepted": 0, "angle_from_the_leaving_atom": 91}, {"atoms": "Si2–N3", "group": "NH₂", "length_ang": 1.766, "bond_order": 0.7, "charge": -0.98, "hydrogen_bonds_accepted": 1, "angle_from_the_leaving_atom": 124}, {"atoms": "Si2–F4", "group": "F", "length_ang": 1.715, "bond_order": 0.48, "charge": -0.64, "hydrogen_bonds_accepted": 0, "angle_from_the_leaving_atom": 92}, {"atoms": "Si2–O10", "group": "OH", "length_ang": 1.696, "bond_order": 0.66, "charge": -0.88, "hydrogen_bonds_accepted": 1, "angle_from_the_leaving_atom": 121}], "other_changing_bonds": [{"atoms": "N3–H27", "length_ang": 1.598, "bond_order": 0.21}, {"atoms": "O8–H25", "length_ang": 1.224, "bond_order": 0.41}, {"atoms": "O9–H25", "length_ang": 1.198, "bond_order": 0.43}, {"atoms": "O9–H27", "length_ang": 1.049, "bond_order": 0.63}]}, {"point": "intermediate 3", "what": "an adduct", "molecules": "Si₂H₁₁N₃OF⁺ + 3 H₂O", "free_energy_at_25_C_kJ_per_mol": {"ωB97M-V": -62.4, "PBE0-D3(BJ)": -64.1, "r²SCAN-D4": -68.3, "LC-ωPBE-D3(BJ)": -65.1, "CCSD(T)": -64.4, "ωB97M-V in C-PCM": -65.1}, "energy_without_thermal_terms_by_ωB97M-V_kJ_per_mol": -152.7, "centre": "Si2", "centre's_charge": 1.85, "centre's_neighbours": [{"atoms": "Si2–N5", "group": "NH(Si), which leaves", "length_ang": 1.732, "bond_order": 0.76, "charge": -1.19, "hydrogen_bonds_accepted": 1}, {"atoms": "Si2–N1", "group": "NH₃", "length_ang": 1.951, "bond_order": 0.47, "charge": -0.77, "hydrogen_bonds_accepted": 0, "angle_from_the_leaving_atom": 93}, {"atoms": "Si2–N3", "group": "NH₃", "length_ang": 1.949, "bond_order": 0.46, "charge": -0.76, "hydrogen_bonds_accepted": 0, "angle_from_the_leaving_atom": 92}, {"atoms": "Si2–F4", "group": "F", "length_ang": 1.642, "bond_order": 0.58, "charge": -0.6, "hydrogen_bonds_accepted": 0, "angle_from_the_leaving_atom": 118}, {"atoms": "Si2–O7", "group": "OH", "length_ang": 1.638, "bond_order": 0.78, "charge": -0.93, "hydrogen_bonds_accepted": 0, "angle_from_the_leaving_atom": 123}]}, {"point": "saddle 4", "what": "Between the two ends of its descents, Si2–O8 forms.", "unstable_mode_per_cm": "35i", "that_mode_mostly_changes": ["Si2–O8"], "free_energy_at_25_C_kJ_per_mol": {"ωB97M-V": -39.3, "PBE0-D3(BJ)": -35.7, "r²SCAN-D4": -42.0, "LC-ωPBE-D3(BJ)": -38.8, "CCSD(T)": -40.4, "ωB97M-V in C-PCM": -44.7}, "energy_without_thermal_terms_by_ωB97M-V_kJ_per_mol": -124.5, "centre": "Si2", "centre's_charge": 1.86, "centre's_neighbours": [{"atoms": "Si2–N5", "group": "NH(Si), which leaves", "length_ang": 1.714, "bond_order": 0.76, "charge": -1.21, "hydrogen_bonds_accepted": 0}, {"atoms": "Si2–N1", "group": "NH₃", "length_ang": 1.918, "bond_order": 0.49, "charge": -0.76, "hydrogen_bonds_accepted": 0, "angle_from_the_leaving_atom": 102}, {"atoms": "Si2–N3", "group": "NH₃", "length_ang": 1.932, "bond_order": 0.48, "charge": -0.76, "hydrogen_bonds_accepted": 0, "angle_from_the_leaving_atom": 101}, {"atoms": "Si2–F4", "group": "F", "length_ang": 1.662, "bond_order": 0.55, "charge": -0.61, "hydrogen_bonds_accepted": 0, "angle_from_the_leaving_atom": 102}, {"atoms": "Si2–O7", "group": "OH", "length_ang": 1.68, "bond_order": 0.7, "charge": -0.87, "hydrogen_bonds_accepted": 1, "angle_from_the_leaving_atom": 109}, {"atoms": "Si2–O8", "group": "OH₂", "length_ang": 3.0, "bond_order": 0.06, "charge": -0.81, "hydrogen_bonds_accepted": 0, "angle_from_the_leaving_atom": 171}]}, {"point": "intermediate 4", "what": "an adduct", "molecules": "Si₂H₁₃N₃O₂F⁺ + 2 H₂O", "free_energy_at_25_C_kJ_per_mol": {"ωB97M-V": -51.8, "PBE0-D3(BJ)": -48.5, "r²SCAN-D4": -57.2, "LC-ωPBE-D3(BJ)": -54.4, "CCSD(T)": -49.8, "ωB97M-V in C-PCM": -54.6}, "energy_without_thermal_terms_by_ωB97M-V_kJ_per_mol": -142.9, "centre": "Si2", "centre's_charge": 1.81, "centre's_neighbours": [{"atoms": "Si2–N5", "group": "NH(Si), which leaves", "length_ang": 1.766, "bond_order": 0.68, "charge": -1.2, "hydrogen_bonds_accepted": 0}, {"atoms": "Si2–N1", "group": "NH₃", "length_ang": 1.949, "bond_order": 0.46, "charge": -0.75, "hydrogen_bonds_accepted": 0, "angle_from_the_leaving_atom": 94}, {"atoms": "Si2–N3", "group": "NH₃", "length_ang": 1.951, "bond_order": 0.45, "charge": -0.75, "hydrogen_bonds_accepted": 0, "angle_from_the_leaving_atom": 94}, {"atoms": "Si2–F4", "group": "F", "length_ang": 1.701, "bond_order": 0.5, "charge": -0.63, "hydrogen_bonds_accepted": 0, "angle_from_the_leaving_atom": 93}, {"atoms": "Si2–O7", "group": "OH", "length_ang": 1.72, "bond_order": 0.61, "charge": -0.9, "hydrogen_bonds_accepted": 1, "angle_from_the_leaving_atom": 99}, {"atoms": "Si2–O8", "group": "OH₂", "length_ang": 1.94, "bond_order": 0.38, "charge": -0.7, "hydrogen_bonds_accepted": 0, "angle_from_the_leaving_atom": 176}]}, {"point": "saddle 5", "what": "Between the two ends of its descents, H19 moves from O7 to O9, H25 moves from O9 to O10 and H26 moves from O10 to N5.", "unstable_mode_per_cm": "711i", "that_mode_mostly_changes": ["O9–H25", "O10–H25"], "free_energy_at_25_C_kJ_per_mol": {"ωB97M-V": -28.2, "PBE0-D3(BJ)": -33.8, "r²SCAN-D4": -46.0, "LC-ωPBE-D3(BJ)": -36.7, "CCSD(T)": -20.7, "ωB97M-V in C-PCM": -23.8}, "energy_without_thermal_terms_by_ωB97M-V_kJ_per_mol": -117.0, "centre": "Si2", "centre's_charge": 1.8, "centre's_neighbours": [{"atoms": "Si2–N5", "group": "NH(Si), which leaves", "length_ang": 1.833, "bond_order": 0.59, "charge": -1.14, "hydrogen_bonds_accepted": 1}, {"atoms": "Si2–N1", "group": "NH₃", "length_ang": 1.974, "bond_order": 0.43, "charge": -0.75, "hydrogen_bonds_accepted": 0, "angle_from_the_leaving_atom": 92}, {"atoms": "Si2–N3", "group": "NH₃", "length_ang": 1.972, "bond_order": 0.43, "charge": -0.75, "hydrogen_bonds_accepted": 0, "angle_from_the_leaving_atom": 93}, {"atoms": "Si2–F4", "group": "F", "length_ang": 1.728, "bond_order": 0.49, "charge": -0.65, "hydrogen_bonds_accepted": 0, "angle_from_the_leaving_atom": 178}, {"atoms": "Si2–O7", "group": "OH", "length_ang": 1.775, "bond_order": 0.55, "charge": -0.87, "hydrogen_bonds_accepted": 1, "angle_from_the_leaving_atom": 90}, {"atoms": "Si2–O8", "group": "OH", "length_ang": 1.731, "bond_order": 0.6, "charge": -0.93, "hydrogen_bonds_accepted": 0, "angle_from_the_leaving_atom": 90}], "other_changing_bonds": [{"atoms": "N5–H26", "length_ang": 1.62, "bond_order": 0.2}, {"atoms": "O7–H19", "length_ang": 1.523, "bond_order": 0.19}, {"atoms": "O9–H19", "length_ang": 1.034, "bond_order": 0.64}, {"atoms": "O9–H25", "length_ang": 1.213, "bond_order": 0.42}, {"atoms": "O10–H25", "length_ang": 1.208, "bond_order": 0.42}, {"atoms": "O10–H26", "length_ang": 1.046, "bond_order": 0.64}]}, {"point": "intermediate 5", "what": "an adduct", "molecules": "Si₂H₁₃N₃O₂F⁺ + 2 H₂O", "free_energy_at_25_C_kJ_per_mol": {"ωB97M-V": -94.0, "PBE0-D3(BJ)": -90.2, "r²SCAN-D4": -97.0, "LC-ωPBE-D3(BJ)": -98.2, "CCSD(T)": -92.5, "ωB97M-V in C-PCM": -100.4}, "energy_without_thermal_terms_by_ωB97M-V_kJ_per_mol": -189.5, "centre": "Si2", "centre's_charge": 1.82, "centre's_neighbours": [{"atoms": "Si2–N5", "group": "NH₂(Si), which leaves", "length_ang": 1.962, "bond_order": 0.45, "charge": -0.93, "hydrogen_bonds_accepted": 0}, {"atoms": "Si2–N1", "group": "NH₃", "length_ang": 1.958, "bond_order": 0.46, "charge": -0.76, "hydrogen_bonds_accepted": 0, "angle_from_the_leaving_atom": 89}, {"atoms": "Si2–N3", "group": "NH₃", "length_ang": 1.963, "bond_order": 0.45, "charge": -0.76, "hydrogen_bonds_accepted": 0, "angle_from_the_leaving_atom": 173}, {"atoms": "Si2–F4", "group": "F", "length_ang": 1.704, "bond_order": 0.5, "charge": -0.64, "hydrogen_bonds_accepted": 0, "angle_from_the_leaving_atom": 88}, {"atoms": "Si2–O7", "group": "OH", "length_ang": 1.716, "bond_order": 0.62, "charge": -0.93, "hydrogen_bonds_accepted": 0, "angle_from_the_leaving_atom": 92}, {"atoms": "Si2–O9", "group": "OH", "length_ang": 1.723, "bond_order": 0.59, "charge": -0.9, "hydrogen_bonds_accepted": 1, "angle_from_the_leaving_atom": 92}], "imaginary_modes_counted_as_real_per_cm": ["13i"]}, {"point": "saddle 6", "what": "Between the two ends of its descents, Si2–N5 breaks.", "unstable_mode_per_cm": "54i", "that_mode_mostly_changes": ["Si2–N5"], "free_energy_at_25_C_kJ_per_mol": {"ωB97M-V": -70.0, "PBE0-D3(BJ)": -62.4, "r²SCAN-D4": -72.6, "LC-ωPBE-D3(BJ)": -66.7, "CCSD(T)": -68.3, "ωB97M-V in C-PCM": -74.2}, "energy_without_thermal_terms_by_ωB97M-V_kJ_per_mol": -156.1, "centre": "Si2", "centre's_charge": 1.89, "centre's_neighbours": [{"atoms": "Si2–N5", "group": "NH₂(Si), which leaves", "length_ang": 2.877, "bond_order": 0.09, "charge": -1.01, "hydrogen_bonds_accepted": 0}, {"atoms": "Si2–N1", "group": "NH₃", "length_ang": 1.926, "bond_order": 0.47, "charge": -0.75, "hydrogen_bonds_accepted": 0, "angle_from_the_leaving_atom": 83}, {"atoms": "Si2–N3", "group": "NH₃", "length_ang": 1.923, "bond_order": 0.48, "charge": -0.76, "hydrogen_bonds_accepted": 0, "angle_from_the_leaving_atom": 84}, {"atoms": "Si2–F4", "group": "F", "length_ang": 1.654, "bond_order": 0.56, "charge": -0.61, "hydrogen_bonds_accepted": 0, "angle_from_the_leaving_atom": 72}, {"atoms": "Si2–O7", "group": "OH", "length_ang": 1.656, "bond_order": 0.73, "charge": -0.93, "hydrogen_bonds_accepted": 0, "angle_from_the_leaving_atom": 78}, {"atoms": "Si2–O8", "group": "OH", "length_ang": 1.666, "bond_order": 0.69, "charge": -0.93, "hydrogen_bonds_accepted": 0, "angle_from_the_leaving_atom": 172}]}, {"point": "the products' complex", "molecules": "SiH₈N₂O₂F⁺ + SiH₅N + 2 H₂O", "free_energy_at_25_C_kJ_per_mol": {"ωB97M-V": -98.8, "PBE0-D3(BJ)": -98.6, "r²SCAN-D4": -108.0, "LC-ωPBE-D3(BJ)": -99.6, "CCSD(T)": -101.2, "ωB97M-V in C-PCM": -102.7}, "energy_without_thermal_terms_by_ωB97M-V_kJ_per_mol": -184.1, "centre": "Si2", "centre's_charge": 1.91, "centre's_neighbours": [{"atoms": "Si2–N5", "group": "NH₂(Si), which leaves", "length_ang": 4.452, "bond_order": 0, "charge": -1.01, "hydrogen_bonds_accepted": 1}, {"atoms": "Si2–N1", "group": "NH₃", "length_ang": 1.934, "bond_order": 0.47, "charge": -0.76, "hydrogen_bonds_accepted": 0}, {"atoms": "Si2–N3", "group": "NH₃", "length_ang": 1.936, "bond_order": 0.47, "charge": -0.77, "hydrogen_bonds_accepted": 0}, {"atoms": "Si2–F4", "group": "F", "length_ang": 1.635, "bond_order": 0.58, "charge": -0.6, "hydrogen_bonds_accepted": 0}, {"atoms": "Si2–O7", "group": "OH", "length_ang": 1.657, "bond_order": 0.71, "charge": -0.88, "hydrogen_bonds_accepted": 1}, {"atoms": "Si2–O8", "group": "OH", "length_ang": 1.629, "bond_order": 0.79, "charge": -0.94, "hydrogen_bonds_accepted": 0}]}], "other_minima": [{"point": "intermediate 6", "what": "an adduct", "molecules": "Si₂H₁₁N₃OF⁺ + 3 H₂O", "free_energy_at_25_C_kJ_per_mol": {"ωB97M-V": -42.4, "PBE0-D3(BJ)": -42.4, "r²SCAN-D4": -47.5, "LC-ωPBE-D3(BJ)": -43.5, "CCSD(T)": -43.5, "ωB97M-V in C-PCM": -46.6}, "energy_without_thermal_terms_by_ωB97M-V_kJ_per_mol": -134.6, "centre": "Si2", "centre's_charge": 1.84, "centre's_neighbours": [{"atoms": "Si2–N5", "group": "NH₂(Si), which leaves", "length_ang": 1.967, "bond_order": 0.46, "charge": -0.94, "hydrogen_bonds_accepted": 0}, {"atoms": "Si2–N1", "group": "NH₂", "length_ang": 1.721, "bond_order": 0.8, "charge": -1.02, "hydrogen_bonds_accepted": 1, "angle_from_the_leaving_atom": 91}, {"atoms": "Si2–N3", "group": "NH₃", "length_ang": 1.944, "bond_order": 0.46, "charge": -0.76, "hydrogen_bonds_accepted": 0, "angle_from_the_leaving_atom": 175}, {"atoms": "Si2–F4", "group": "F", "length_ang": 1.646, "bond_order": 0.57, "charge": -0.59, "hydrogen_bonds_accepted": 0, "angle_from_the_leaving_atom": 87}, {"atoms": "Si2–O7", "group": "OH", "length_ang": 1.637, "bond_order": 0.77, "charge": -0.93, "hydrogen_bonds_accepted": 0, "angle_from_the_leaving_atom": 94}]}], "ways_into_side_wells": [{"from": "intermediate 2", "to": "intermediate 6", "point": "saddle 7", "what": "Between the two ends of its descents, H19 moves from O7 to N5.", "unstable_mode_per_cm": "837i", "that_mode_mostly_changes": ["N5–H19", "O7–H19"], "free_energy_at_25_C_kJ_per_mol": {"ωB97M-V": -13.6, "PBE0-D3(BJ)": -20.3, "r²SCAN-D4": -26.4, "LC-ωPBE-D3(BJ)": -19.7, "CCSD(T)": -10.9, "ωB97M-V in C-PCM": -12.8}, "energy_without_thermal_terms_by_ωB97M-V_kJ_per_mol": -88.0, "centre": "Si2", "centre's_charge": 1.82, "centre's_neighbours": [{"atoms": "Si2–N5", "group": "NH(Si), which leaves", "length_ang": 1.808, "bond_order": 0.61, "charge": -1.09, "hydrogen_bonds_accepted": 1}, {"atoms": "Si2–N1", "group": "NH₂", "length_ang": 1.702, "bond_order": 0.86, "charge": -1.04, "hydrogen_bonds_accepted": 0, "angle_from_the_leaving_atom": 121}, {"atoms": "Si2–N3", "group": "NH₃", "length_ang": 1.982, "bond_order": 0.43, "charge": -0.77, "hydrogen_bonds_accepted": 0, "angle_from_the_leaving_atom": 89}, {"atoms": "Si2–F4", "group": "F", "length_ang": 1.707, "bond_order": 0.49, "charge": -0.63, "hydrogen_bonds_accepted": 0, "angle_from_the_leaving_atom": 91}, {"atoms": "Si2–O8", "group": "OH", "length_ang": 1.685, "bond_order": 0.68, "charge": -0.88, "hydrogen_bonds_accepted": 1, "angle_from_the_leaving_atom": 114}], "other_changing_bonds": [{"atoms": "N5–H19", "length_ang": 1.357, "bond_order": 0.37}, {"atoms": "O7–H19", "length_ang": 1.175, "bond_order": 0.47}], "other_imaginary_modes_counted_as_real_per_cm": ["44i"]}], "net_reaction": {"about": "That bond's reaction with the neutral reagent, between separate molecules in the continuum with no explicit water, each at 1 mol/L but for water, which is pure. Against eight measured equilibria, ωB97M-V's net reactions are 28 kJ/mol (109%) too favourable for the four in which HF replaces a borate's OH, and 6 (47%) off on average for the rest.", "smiles": "N[Si](N)(F)N[SiH3] + O >> N[SiH3] + N[Si](N)(O)F", "free_energy_at_25_C_kJ_per_mol": {"ωB97M-V": -39.7, "PBE0-D3(BJ)": -36.4, "r²SCAN-D4": -41.8, "LC-ωPBE-D3(BJ)": -35.8, "CCSD(T)": -38.2, "ωB97M-V in C-PCM": -43.9}, "energy_without_thermal_terms_by_ωB97M-V_kJ_per_mol": -24.5}, "other_saddles_or_held_points": {"about": "These are the structures' own B3LYP-D4 energies, with no thermal terms, above the reactants' complex. None is on the paths above.", "list": [{"between": ["the products' complex", "intermediate 6"], "is_a_saddle": true, "energy_kJ_per_mol": -10.8, "changing_bonds_ang": ["Si–N 3.31"]}]}, "starts_in_the_search": 9572, "series": ["Si–NHSiH₃, with NH₂ or F on the centre, in which what changes is the number of F groups on the centre", "Si(NH₂)₂F–NHSiH₃ with each etchant"], "structures_ang": {"the separate cluster": ["N 1.978 -0.869 -0.623", "Si 0.960 0.347 0.002", "N 0.680 -0.005 1.632", "F 1.819 1.703 -0.305", "N -0.572 0.676 -0.695", "Si -2.114 -0.007 -0.296", "H 1.685 -1.843 -0.571", "H 2.507 -0.700 -1.476", "H 1.382 -0.459 2.212", "H -0.009 0.494 2.191", "H -0.570 1.290 -1.511", "H -3.070 0.368 -1.366", "H -2.635 0.493 1.004", "H -2.042 -1.488 -0.196"], "the reactants' complex": ["N -0.760 -1.435 -2.646", "Si -0.699 -0.085 -1.658", "N -1.781 -0.169 -0.203", "F -1.420 1.114 -2.460", "N 0.841 0.239 -1.081", "Si 2.396 -0.209 -1.733", "O -1.735 2.246 1.352", "O 0.954 1.680 1.486", "O 1.485 -0.863 2.342", "O -0.759 -2.137 1.472", "H -0.275 -2.301 -2.417", "H -1.491 -1.574 -3.340", "H -1.456 -0.935 0.449", "H -1.799 0.716 0.353", "H 1.324 0.086 2.121", "H 2.660 -1.662 -1.577", "H 3.417 0.556 -0.982", "H 2.475 0.117 -3.177", "H -2.757 -0.375 -0.452", "H -2.259 2.236 2.169", "H -1.994 3.061 0.893", "H 0.020 1.989 1.528", "H 1.505 2.451 1.688", "H 0.906 0.783 -0.205", "H 1.597 -0.887 3.304", "H -0.476 -2.914 0.966", "H 0.080 -1.727 1.809"], "saddle 1": ["N -0.400 -0.113 -1.262", "Si 0.808 0.837 -0.289", "N 1.228 -0.039 1.106", "F 2.075 0.732 -1.280", "N 0.353 2.456 -0.200", "Si 0.600 3.786 -1.303", "O 0.449 -2.775 1.065", "O 0.350 -2.777 -1.669", "O -1.568 0.598 1.260", "O -2.038 -2.006 2.013", "H -0.613 0.335 -2.163", "H -0.097 -1.103 -1.470", "H 0.818 -1.855 1.103", "H 2.226 -0.053 1.325", "H -0.186 2.689 0.638", "H -0.671 4.531 -1.468", "H 1.635 4.727 -0.806", "H 1.036 3.219 -2.599", "H -1.191 -2.396 1.692", "H -1.282 -0.159 -0.731", "H 1.030 -3.319 1.620", "H 1.231 -2.880 -2.058", "H 0.468 -2.958 -0.706", "H -1.837 -0.306 1.559", "H -2.389 1.103 1.173", "H -2.731 -2.448 1.499", "H 0.697 0.173 1.952"], "intermediate 1": ["N -0.122 -0.701 -1.545", "Si 0.766 0.149 -0.113", "N 1.360 -0.970 1.053", "F 2.174 0.047 -1.061", "N 0.761 1.860 -0.173", "Si 1.886 2.881 -1.011", "O 0.185 -3.505 0.450", "O -2.718 1.817 -0.040", "O -0.867 0.171 0.799", "O -2.011 -2.105 1.244", "H 0.399 -1.525 -1.872", "H -1.078 -1.012 -1.341", "H 0.532 -4.192 1.038", "H 2.366 -1.122 1.075", "H 0.036 2.356 0.344", "H 1.901 2.629 -2.474", "H 1.441 4.279 -0.780", "H 3.278 2.747 -0.512", "H -1.293 -2.751 1.018", "H -0.184 -0.071 -2.355", "H 0.721 -2.695 0.648", "H -3.022 2.421 0.656", "H -2.367 2.397 -0.735", "H -1.326 -0.714 1.022", "H -1.580 0.815 0.489", "H -2.223 -2.265 2.177", "H 0.984 -0.942 1.999"], "saddle 2": ["N -2.364 -1.322 0.762", "Si -0.939 -0.468 0.376", "N -1.941 0.523 -1.026", "F -0.007 -1.353 1.495", "N -0.437 1.054 1.085", "Si 0.304 1.177 2.659", "O 0.045 -1.029 -0.921", "O 1.101 0.438 -2.522", "O 1.504 2.255 -0.736", "O 1.739 -3.026 -0.500", "H -2.384 -2.013 1.505", "H -3.279 -1.164 0.352", "H -1.361 1.195 -1.539", "H -2.334 -0.112 -1.728", "H -1.017 1.865 0.861", "H 0.338 2.623 2.999", "H 1.696 0.668 2.639", "H -0.441 0.472 3.733", "H 0.578 -0.310 -1.774", "H 0.688 -1.767 -0.710", "H 2.388 2.248 -0.337", "H 1.378 1.207 -1.914", "H 1.913 0.033 -2.869", "H -2.728 1.057 -0.641", "H 0.909 1.842 -0.062", "H 2.200 -3.276 -1.317", "H 2.448 -2.817 0.129"], "intermediate 2": ["N 1.241 -0.947 0.277", "Si 0.400 0.856 0.322", "N -0.622 0.297 1.635", "F -0.385 2.380 0.290", "N 1.946 1.593 0.556", "Si 2.266 3.286 0.706", "O -0.444 -1.849 -2.497", "O -1.674 -2.999 -0.623", "O -2.685 -1.202 0.722", "O -0.119 0.497 -1.247", "H 1.764 -1.170 1.130", "H 0.548 -1.693 0.158", "H -1.057 1.044 2.177", "H -0.224 -0.377 2.290", "H 2.770 0.999 0.620", "H 3.731 3.431 0.918", "H 1.902 4.064 -0.507", "H 1.572 3.913 1.861", "H -0.314 -0.939 -2.114", "H -0.979 -1.728 -3.297", "H 1.900 -1.042 -0.502", "H -2.362 -3.602 -0.954", "H -1.195 -2.563 -1.445", "H -3.262 -0.642 0.178", "H -2.149 -2.208 -0.044", "H -0.643 1.202 -1.655", "H -1.927 -0.599 1.045"], "saddle 3": ["N 0.866 -1.227 0.035", "Si 0.621 0.738 0.016", "N -0.389 0.605 1.459", "F 0.347 2.429 -0.066", "N 2.331 0.971 0.063", "Si 3.164 2.488 0.065", "O -1.443 -3.260 -0.419", "O -2.447 -0.947 -1.298", "O -2.907 0.105 0.827", "O -0.175 0.484 -1.460", "H 1.372 -1.556 0.864", "H -0.009 -1.769 -0.005", "H -0.426 1.466 2.006", "H -0.176 -0.159 2.102", "H 2.939 0.155 0.104", "H 4.617 2.180 0.143", "H 2.932 3.287 -1.166", "H 2.815 3.346 1.227", "H -1.205 -3.940 -1.069", "H -1.988 -3.720 0.239", "H 1.416 -1.531 -0.776", "H -2.150 -1.867 -1.050", "H -1.603 -0.462 -1.518", "H -3.391 0.941 0.715", "H -2.763 -0.418 -0.241", "H -0.423 1.309 -1.904", "H -1.927 0.350 1.108"], "intermediate 3": ["N -1.104 1.120 0.472", "Si 0.826 0.879 0.618", "N 2.763 0.852 0.833", "F 0.809 2.111 1.703", "N 0.670 -0.742 1.210", "Si -0.574 -1.499 2.182", "O 1.074 1.243 -0.959", "O 0.125 -2.294 -1.303", "O -2.062 -0.694 -1.648", "O -0.844 1.434 -2.841", "H -1.606 1.111 1.367", "H -1.300 2.046 0.075", "H 3.219 0.133 0.260", "H 3.063 0.696 1.801", "H 1.567 -1.202 1.379", "H -1.050 -0.587 3.254", "H -1.746 -1.860 1.349", "H 0.018 -2.717 2.778", "H 0.448 -1.795 -0.524", "H -1.398 2.227 -2.787", "H -1.569 0.442 -0.159", "H 3.171 1.747 0.542", "H 0.799 -2.155 -1.986", "H -2.874 -1.177 -1.860", "H -1.337 -1.367 -1.602", "H -1.422 0.692 -2.539", "H 0.336 1.358 -1.614"], "saddle 4": ["N 0.366 -1.138 0.852", "Si -0.675 0.230 0.002", "N -1.034 1.984 -0.722", "F -0.611 1.011 1.468", "N -2.245 -0.457 0.024", "Si -3.454 -0.346 1.256", "O 0.109 -0.215 -1.415", "O 1.852 1.844 0.076", "O 3.260 -0.507 0.424", "O 2.464 -1.581 -1.953", "H 0.027 -1.333 1.799", "H 0.320 -2.019 0.329", "H -0.166 2.530 -0.765", "H -1.435 1.969 -1.667", "H -2.489 -1.033 -0.781", "H -4.652 -1.081 0.784", "H -3.828 1.066 1.534", "H -3.003 -0.937 2.544", "H 2.303 -2.537 -1.946", "H -0.048 0.296 -2.222", "H 1.581 -1.171 -1.803", "H -1.689 2.509 -0.133", "H 1.868 2.320 0.920", "H 2.461 1.083 0.212", "H 4.185 -0.610 0.692", "H 3.162 -0.974 -0.442", "H 1.369 -0.905 0.933"], "intermediate 4": ["N 0.464 -1.287 0.867", "Si -0.386 0.342 0.214", "N -0.987 2.120 -0.319", "F -0.611 0.822 1.831", "N -1.995 -0.380 0.116", "Si -3.212 -0.410 1.326", "O 0.156 -0.007 -1.381", "O 1.342 1.193 0.447", "O 3.490 0.186 -0.565", "O 2.189 -1.664 -2.048", "H 1.488 -1.283 0.859", "H 0.178 -1.487 1.830", "H -0.217 2.764 -0.521", "H -1.571 2.078 -1.159", "H -2.216 -0.893 -0.735", "H -4.407 -1.095 0.763", "H -3.630 0.951 1.763", "H -2.817 -1.143 2.562", "H 2.358 -1.615 -3.001", "H -0.535 -0.003 -2.058", "H 1.384 -1.107 -1.892", "H -1.558 2.558 0.410", "H 1.543 1.440 1.364", "H 2.194 0.800 0.039", "H 4.030 -0.234 0.123", "H 3.159 -0.557 -1.135", "H 0.169 -2.088 0.301"], "saddle 5": ["N -0.455 1.412 -2.098", "Si 0.622 0.307 -0.867", "N 1.801 -0.843 0.218", "F 1.680 -0.006 -2.198", "N -0.535 0.604 0.523", "Si -0.511 2.069 1.467", "O -0.338 -1.106 -1.348", "O 1.561 1.682 -0.396", "O -1.021 -2.926 0.304", "O -0.618 -1.470 2.181", "H -1.438 1.126 -2.131", "H -0.436 2.402 -1.838", "H 1.483 -1.813 0.287", "H 1.905 -0.493 1.174", "H -1.493 0.380 0.238", "H -1.710 2.030 2.351", "H -0.599 3.328 0.681", "H 0.687 2.121 2.336", "H -0.784 -2.233 -0.426", "H -0.021 -1.501 -2.173", "H -1.384 -1.365 2.770", "H 2.741 -0.871 -0.186", "H 2.348 1.829 -0.938", "H -1.959 -3.151 0.193", "H -0.878 -2.273 1.316", "H -0.548 -0.594 1.613", "H -0.101 1.355 -3.057"], "intermediate 5": ["N -1.715 -0.007 -0.762", "Si -0.018 0.955 -0.598", "N -1.095 2.595 -0.647", "F 0.016 1.027 -2.300", "N 0.922 -0.762 -0.728", "Si 2.576 -0.817 -0.008", "O 1.450 1.825 -0.424", "O -0.938 -1.313 2.638", "O -0.216 0.803 1.107", "O -0.999 -2.708 0.313", "H -2.421 0.346 -0.107", "H -2.112 0.079 -1.703", "H -1.705 2.695 0.171", "H -0.480 3.414 -0.650", "H 0.352 -1.531 -0.324", "H 2.541 -0.240 1.346", "H 2.935 -2.253 0.072", "H 3.511 -0.124 -0.913", "H -1.689 2.677 -1.479", "H -0.979 -2.389 1.250", "H -0.654 -0.521 2.112", "H 0.991 -1.000 -1.726", "H 1.848 2.118 -1.255", "H -0.200 -1.498 3.238", "H 0.457 1.284 1.609", "H -0.736 -3.640 0.334", "H -1.641 -1.015 -0.567"], "saddle 6": ["N -0.908 -2.612 -0.269", "Si -1.120 -0.949 0.679", "N -1.306 0.888 1.216", "F -2.437 -0.695 -0.288", "N -0.200 0.168 -1.808", "Si 1.409 -0.301 -2.261", "O 0.521 -0.938 0.908", "O -1.862 -1.607 2.017", "O 0.307 2.827 -0.347", "O 1.978 1.382 1.343", "H -0.590 -2.482 -1.234", "H -0.218 -3.220 0.184", "H -0.874 1.055 2.131", "H -2.295 1.139 1.312", "H -0.953 -0.110 -2.438", "H 2.362 0.280 -1.290", "H 1.819 0.137 -3.625", "H 1.487 -1.784 -2.232", "H 2.892 1.244 1.047", "H 1.001 -0.104 1.106", "H 1.011 2.469 0.237", "H -0.883 1.580 0.572", "H -1.283 -1.830 2.760", "H -0.309 1.160 -1.588", "H 0.187 3.747 -0.072", "H 2.053 1.694 2.259", "H -1.788 -3.136 -0.318"], "the products' complex": ["N -1.754 -0.554 1.009", "Si -0.567 0.882 1.529", "N 0.545 2.317 2.200", "F -1.609 1.211 2.746", "N 0.410 -1.251 -2.255", "Si 1.864 -0.288 -2.290", "O 0.591 -0.269 1.814", "O -0.730 1.695 0.127", "O -1.774 0.439 -1.968", "O 0.843 -2.704 0.418", "H -2.685 -0.215 0.746", "H -1.892 -1.223 1.774", "H 0.043 3.212 2.172", "H 1.397 2.451 1.642", "H 0.359 -1.881 -1.444", "H 1.733 0.710 -3.380", "H 1.979 0.399 -0.984", "H 3.110 -1.069 -2.525", "H -1.008 -0.187 -2.134", "H 1.467 -0.014 2.140", "H 0.777 -1.889 0.960", "H 0.845 2.184 3.172", "H 0.226 -1.799 -3.099", "H -1.173 1.270 -0.662", "H -1.828 0.996 -2.759", "H 0.235 -3.329 0.839", "H -1.403 -1.096 0.211"], "intermediate 6": ["N -1.922 -0.697 -0.015", "Si -0.410 -0.965 -0.791", "N -1.284 -1.179 -2.515", "F 0.184 -2.487 -0.988", "N 0.531 -0.925 0.936", "Si 2.257 -1.486 0.970", "O 0.482 0.241 -1.447", "O 0.252 1.850 1.903", "O 2.159 1.783 -0.013", "O -2.095 2.130 0.551", "H -2.794 -0.899 -0.502", "H -2.039 -0.884 0.980", "H -0.595 -1.323 -3.260", "H -1.923 -1.981 -2.550", "H 0.451 0.027 1.346", "H 2.943 -0.743 2.047", "H 2.216 -2.931 1.264", "H 2.868 -1.217 -0.343", "H 0.007 -1.523 1.587", "H 1.109 0.801 -0.920", "H -2.087 1.189 0.247", "H -1.829 -0.353 -2.785", "H 0.230 2.216 2.799", "H 2.344 2.619 -0.467", "H 1.557 2.012 0.736", "H -1.993 2.657 -0.256", "H -0.620 2.067 1.485"], "saddle 7": ["N 2.761 -0.516 1.352", "Si 1.573 -0.340 0.146", "N 0.340 -1.478 1.201", "F 2.587 0.616 -0.840", "N 0.351 0.990 0.231", "Si 0.809 2.638 -0.260", "O -1.748 0.412 -1.060", "O 1.293 -1.439 -1.099", "O -3.682 0.414 0.754", "O -1.270 -2.046 -1.864", "H 2.661 -1.054 2.206", "H 3.675 -0.082 1.266", "H 0.710 -2.429 1.299", "H -0.579 -1.575 0.756", "H -0.082 1.029 1.162", "H -0.314 3.509 0.167", "H 0.935 2.692 -1.730", "H 2.049 3.098 0.402", "H -0.754 0.662 -0.485", "H -2.489 0.412 -0.383", "H -3.328 0.296 1.650", "H -0.306 -1.963 -1.669", "H 1.796 -1.249 -1.905", "H 0.170 -1.132 2.152", "H -4.160 1.259 0.787", "H -1.332 -2.194 -2.820", "H -1.665 -0.528 -1.417"]}, "run_times": ["search by a learned potential (OrbMol-v2) plus a model of solvation (27 atoms): 796 s on 32 vCPUs (AMD EPYC).", "convergence of saddles, with the descents to their ends, by B3LYP-D4 in C-PCM water, in PySCF, 10 runs (27 atoms): 264 to 986 s each on 8 vCPUs (AMD EPYC).", "relaxation of the lowest candidates by B3LYP-D4 in C-PCM water, in PySCF, 9 runs (27 atoms): 75 to 474 s each on 8 vCPUs (AMD EPYC, Intel Xeon).", "vibrations by B3LYP-D4 in C-PCM water, in PySCF, 16 runs (14 to 27 atoms): 147 to 1,081 s each on 16 vCPUs (AMD EPYC, Intel Xeon).", "def2-TZVPD single points in PySCF, in four functionals in SMD water, and in ωB97M-V also in C-PCM and a vacuum, 21 runs (3 to 27 atoms): 18 to 1,415 s each on 4 vCPUs (AMD EPYC, Intel Xeon).", "search by a learned potential (OrbMol-v2) plus a model of solvation, 3 runs (13 to 14 atoms): 116 to 310 s each on 16 vCPUs (AMD EPYC, Intel Xeon).", "relaxation of the lowest candidates by B3LYP-D4 in C-PCM water, in PySCF, 5 runs (3 to 14 atoms): 17 to 169 s each on 4 vCPUs (AMD EPYC).", "vibrations by B3LYP-D4 in C-PCM water, in PySCF, 4 runs (3 to 13 atoms): 7 to 149 s each on 4 vCPUs (AMD EPYC, Intel Xeon).", "search by a learned potential (OrbMol-v2) plus a model of solvation, 3 runs (3 to 10 atoms): 10 to 41 s each on 4 vCPUs (AMD EPYC)."]}